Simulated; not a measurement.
{"title": "A matched pair for the selective deposition of HfO₂: Hf(MeCp)₂Me(OMe), with SiMe₂(NMe₂)₂ as the inhibitor, on W(110) and on SiO₂", "precursor": "Hf(MeCp)₂Me(OMe) [methoxo(methyl)bis(methylcyclopentadienyl)hafnium]", "inhibitor": "SiMe₂(NMe₂)₂ [bis(dimethylamino)dimethylsilane]", "co-reactant": "H₂O [water]", "series": ["Selective deposition: each precursor, after SiMe₂(NMe₂)₂ [bis(dimethylamino)dimethylsilane], on two surfaces. The first is bare W(110), and the second is amorphous SiO₂ with 4.1 OH per nm²", "Selective deposition: Hf(MeCp)₂Me(OMe) [methoxo(methyl)bis(methylcyclopentadienyl)hafnium], after each inhibitor, on two surfaces. The first is bare W(110), and the second is amorphous SiO₂ with 4.1 OH per nm²"], "method": "Plane-wave PAW DFT, on periodic slabs. Learned potentials quenched any glass and proposed the poses and paths, and r²SCAN+rVV10 refined the lowest, so it gives the structures, bond lengths and charges. The other functionals' energies are single points on those structures, with hybrids only where the slab has a gap. A lower pose or path may exist, and only a few sorts of first reaction were searched. On a layer those were up to three sorts at what is left of the surface, and one attack on the inhibitor.", "known_errors": "Such calculations failed our test of whether they predict a measured selectivity. A kinetic rule, which we fixed beforehand, turned their energies into a call of growth on one surface, on the other, or with no selectivity. It was right for 22 of 50 published cases (44%), where always saying “no selectivity” is right for 25. Of the 25 selective cases it got 6 and had 3 backwards, and it called 9 of the other 25 selective. Where all the functionals agreed it was right for 19 of 38. On 24 further cases it got 11, as does that same guess. This tests the slabs, the energies and that rule together, and says nothing of any one energy's accuracy. The simpler comparisons of rates that are given here weren't tested themselves, and neither they nor the methods' agreement should be read as a forecast of whether or where a film grows. Each surface is one small, ideal patch, which is taken to stay as it is. A rate is that of the most reactive site that was found, however scarce, so a face with few such sites can seem as reactive as one with many. Steps, grain boundaries, dirt, later reactions, the precursor's decomposition in the gas and the growth of nuclei are left out, so a ratio of first steps' rates isn't a film's selectivity. This method's transition states missed our check against measurements: r²SCAN+rVV10 put 18 of 19, mostly of small molecules on silicon and metals, lower against the gas than experiments do, and was off by 0.38 eV on average (76% of their mean size, or 3.7 decades in a rate at 250 °C), and rev-vdW-DF2 by 0.30 eV (59%). A second check judged r²SCAN+rVV10's mean errors by pass marks that we fixed beforehand. Its measurements are mostly of small molecules, and its desorptions mostly of weakly bound ones, near 200 K. The 55 free-energy barriers to desorption from metals were 22% off, mostly too high, which passes, but is no better than guessing one value for all (rev-vdW-DF2 was 30% off, mostly too low, and misses). Without Au and Ag r²SCAN+rVV10's error is 32%, which would miss. The 31 on bare oxides and graphite were 18% off, which passes (rev-vdW-DF2 was 29% off, and misses). The 20 prefactors of desorption were 1.5 decades off, mostly too high, which only just passes, but is no better than guessing one value for all. The 16 free-energy barriers to a first reaction on metals were 26% off, mostly too low, which misses (rev-vdW-DF2 was 26% off, mostly too low, and misses). The 14 free-energy barriers to a layer's decomposition on metals were 51% off, mostly too high, which misses, and is no better than guessing one value for all (rev-vdW-DF2 was 50% off, and misses). The worst was four times too high, in a perfect layer that left its fragments no free site, and 3 more layers gave no value. The 10 chances that a precursor reacts at a collision were 4.2 decades off, too high in 8, which misses, and is no better than guessing one value for all (rev-vdW-DF2 was 4.0 decades off, too high in 8, and misses). About half of those references are our estimates from the dose that saturates a face, whereas the calculation is for its best site. The 12 chances that H₂ or CH₄ reacts at a collision with a metal were 1.6 decades off, too high in 12, which passes (rev-vdW-DF2 was 1.0 decades off, too high in 10, and passes). The 43 full layers' densities were 27% off, which misses. On metals the outcome was right for 42 of 43 molecules that react on heating, and 18 of 27 that leave whole, which misses. Another 5 of its slowest cases hadn't ended. No rate was checked for a precursor of Mo, Ru or Hf, on a native oxide, or for any precursor on a layer. The SiO₂ slab isn't in its lowest form. The values here count from the slab as it was prepared, unless they say otherwise.", "definitions": "Energies are electronic ones, in eV, with no zero-point term. A binding energy, a top and a reaction energy count from the surface and the molecule apart, and are negative where they lie lower. A reaction's top is its highest saddle, or what stands in for one, and its products may lie higher still. Its barrier is that top above the whole molecule's bound state, as it's given. No barrier was searched between that state and the gas or a path's start, so the desorption barrier is taken as the binding's size. A reaction's values are those of the site where its path was followed, and its product may lie lower at another. A table of the fastest reaction's rates takes each method's own fastest at each temperature. But on a layer each reaction's way in from the gas was followed too, and gives the top where it's the harder step. A layer's loss counts from the intact layer, with any co-reactant apart. It's that of one of the better-held molecules, so a weaker one may go sooner, and the last ones later. A method that has no value for it is given r²SCAN+rVV10's in the fates. Those and the uptakes are a freshly dosed layer's, before any co-reactant. A star marks what is bound to the surface, and ·H a molecule or ligand that has taken up a hydrogen.", "rates": {"about": "Rates are by transition-state theory, from each named method's energies on r²SCAN+rVV10's structures, with a value for each temperature. The spread is the range of the methods' logarithms. rev-vdW-DF2 and optB88-vdW are close kin, so their agreement shows little. Gases are ideal, with their translation, rigid rotation, symmetry number and spin. Calculated vibrations are r²SCAN+rVV10's harmonic ones, of the whole molecule and of the surface's light atoms that it engages. A small imaginary one counts as real, and any under 50 cm⁻¹ is raised to that. Estimated vibrations come from a rule of ours, which turns a gas's rigid motions into soft vibrations and is fitted to calculated ones, so their prefactors are only typical ones. On 919 calculated states, most of them outside that fit, it misses the free energy's thermal part by 12% on average (about 13-fold in a rate at 280 °C), and by far more with bulky ligands, so it's shifted to match a like calculated state where there is one. For a bulky precursor that is bonded or reacting on an insulator's layer, that shift instead comes from fits of ours to how tightly its structure is held, made on about 4,000 calculated states. With each face left out in turn, they miss those states' thermal part by 5% on average (about threefold in a rate at 250 °C). They're less sure in the most crowded states, and at a top that is no saddle. On a conductor's layer the same fits are used, and are less sure, since they were made on insulators. They're corrected there by half of their mean miss on the clean face, for that precursor or else for others. Every site is taken to cover 0.2 nm², to match the calculated one, to ignore its neighbours and to trap each molecule that strikes it while it's empty. Desorption follows from that by detailed balance. “At once” marks a constant over kT/h, about 10¹³ s⁻¹, where this theory fails and no spread is given. A reaction's rate is how fast an unreacted site is converted for good, if that were its only reaction. A product can fall back until its by-product leaves, or until a further step uses it up, which is assumed to take a second. Only the time that a site spends unreacted is counted, so a rate can exceed that step's. A layer's group that leaves as a molecule counts as lost only once it's in the gas. An H atom that splits off an arriving molecule on a metal is assumed not to return. The rate includes the wait for a molecule, so it can't exceed the collisions, and methods that all reach that limit may still differ on the barrier. Tunnelling, other conformers and a weakly bound molecule's free gliding are left out, so the spread isn't the whole error. These are single steps on an ideal face, and not rates of growth.", "celsius": [150, 250, 350], "pressures_Pa": {"precursor": 10, "inhibitor": 100, "co-reactant": 100}}, "surfaces": {"W(110)": {"is": "bare W(110)", "work_function_eV": {"r²SCAN+rVV10": 4.99}}, "SiO₂": {"is": "amorphous SiO₂ with 4.1 OH per nm²", "note": "This is one patch of 1.5 nm² of one glass, whose sites differ from each other and from other patches'. It has strained small rings, and hollows about 5 Å deep.", "its_form_here": "These are the values of another form of the surface, 0.02 eV below the prepared one in r²SCAN+rVV10, to which it relaxed once a molecule was taken off.", "slab's_band_edges_from_the_vacuum_eV": {"r²SCAN+rVV10": {"highest_filled": -7.93, "lowest_empty": -1.73}, "HSE06-D3(BJ)": {"highest_filled": -8.87, "lowest_empty": -1.54}}}}, "precursor_on_the_clean_surfaces": {"SiO₂": {"cell": "1.45 nm², 101 atoms before the gas, 1×1 k-points and 540 eV", "whole_molecule": {"held_by": "1 hydrogen bond between its O and the face's H", "shortest_distances_Å": {"its O to the face's H": 1.56}, "its_most_stretched_bond": "Hf–O, by 4%", "bader_charge_of_the_bound_molecule_e": 0.09, "binding_energy_eV": {"r²SCAN+rVV10": -1.55, "rev-vdW-DF2": -1.45, "optB88-vdW": -1.84, "HSE06-D3(BJ)": -1.7, "ωB97M-V": -1.61, "spread": "0.39 eV (25%)"}, "vibrations": "calculated", "desorption": {"log10_prefactor_per_second_at_250_C": 20.0, "log10_rate_constant_per_second": {"r²SCAN+rVV10": [2.6, 6.0, 8.2], "rev-vdW-DF2": [3.8, 6.9, 9.0], "optB88-vdW": [-0.9, 3.1, 5.8], "HSE06-D3(BJ)": [0.8, 4.5, 6.9], "ωB97M-V": [1.9, 5.4, 7.7], "spread": [4.7, 3.8, 3.2]}}}, "fastest_reaction_by_r²SCAN+rVV10_at_250_C": {"equation": "O–H* + Hf(MeCp)₂Me(OMe) → O–Hf(MeCp)₂(OMe)* + CH₄", "doubts": ["Some of these results are doubtful; see the notes after them."], "sort": "exchange of its Me with the face's O–H", "lengths_at_its_top_Å": {"O–H, parting": 1.29, "Hf–C, parting": 2.41, "H–C, forming": 1.38, "Hf–O, forming": 3.57}, "reaction_energy_with_the_by_product_in_the_gas_eV": {"r²SCAN+rVV10": -2.88, "rev-vdW-DF2": -2.74, "optB88-vdW": -3.15, "HSE06-D3(BJ)": -2.94, "ωB97M-V": -2.95, "spread": "0.41 eV (14%)"}, "desorption_barrier_of_the_by_product_eV": "The products lie under 0.1 eV higher apart than where the path ended, which may be a strained state.", "vibrations": "calculated and estimated", "log10_prefactor_per_second_at_250_C": 12.4, "notes_on_the_results": {"doubts": ["Another proposed path, which might be lower, came to nothing in DFT."]}}, "other_reactions": [{"equation": "O–H* + Hf(MeCp)₂Me(OMe) → O–Hf(MeCp)₂Me* + MeOH", "r²SCAN+rVV10": {"reaction_energy_with_the_by_product_in_the_gas_eV": -1.07}}]}}, "inhibitor_on_the_clean_surfaces": {"W(110)": {"cell": "1.13 nm², 64 atoms before the gas, 3×3 k-points and 510 eV", "whole_molecule": {"held_by": "2 bonds between its N and the face's W", "shortest_distances_Å": {"its N to the face's W": 2.38}, "its_most_stretched_bond": "Si–N, by 5%", "bader_charge_of_the_bound_molecule_e": -0.11, "binding_energy_eV": {"r²SCAN+rVV10": -1.95, "rev-vdW-DF2": -1.6, "optB88-vdW": -1.61, "spread": "0.35 eV (18%)"}, "vibrations": "calculated", "desorption": {"log10_prefactor_per_second_at_250_C": 20.9, "log10_rate_constant_per_second": {"r²SCAN+rVV10": [-1.4, 2.9, 5.7], "rev-vdW-DF2": [2.7, 6.2, 8.5], "optB88-vdW": [2.5, 6.1, 8.4], "spread": [4.1, 3.3, 2.8]}}}, "fastest_reaction_by_r²SCAN+rVV10_at_250_C": {"equation": "SiMe₂(NMe₂)₂ → C₆H₁₇N₂Si* + H*, by C–H scission", "sort": "scission of one of its C–H bonds", "lengths_at_its_top_Å": {"C–H, parting": 1.41}, "bader_charge_of_the_gas's_atoms_at_its_end_e": -0.96, "barrier_eV": {"r²SCAN+rVV10": 0.21, "rev-vdW-DF2": 0.23, "optB88-vdW": 0.34, "spread": "0.13 eV (62%)"}, "top_eV": {"r²SCAN+rVV10": -1.74, "rev-vdW-DF2": -1.37, "optB88-vdW": -1.27, "spread": "0.47 eV (27%)"}, "vibrations": "calculated and estimated", "log10_prefactor_per_second_at_250_C": 12.4}, "log10_rate_of_the_fastest_reaction_per_site_per_second": {"r²SCAN+rVV10": [5.3, 5.3, 5.2], "rev-vdW-DF2": [5.3, 5.3, 5.2], "optB88-vdW": [5.3, 5.3, 5.2], "spread": [0.0, 0.0, 0.0]}, "other_reactions": [{"equation": "SiMe₂(NMe₂)₂ → SiMe₂(NMe₂)* + NMe₂*", "doubts": ["Some of these results are doubtful; see the notes after them."], "r²SCAN+rVV10": {"top_eV": -1.76}, "notes_on_the_results": {"doubts": ["On its path the molecule comes near its periodic image, so the values include that contact.", "Its reaction energy is that of a lower form of the product, to which no way was calculated."]}}]}, "SiO₂": {"cell": "1.45 nm², 101 atoms before the gas, 1×1 k-points and 540 eV", "whole_molecule": {"held_by": "2 hydrogen bonds between its N and the face's H", "shortest_distances_Å": {"its N to the face's H": 1.6}, "bader_charge_of_the_bound_molecule_e": 0.17, "binding_energy_eV": {"r²SCAN+rVV10": -1.3, "rev-vdW-DF2": -1.23, "optB88-vdW": -1.45, "HSE06-D3(BJ)": -1.28, "ωB97M-V": -1.21, "spread": "0.24 eV (18%)"}, "vibrations": "calculated", "desorption": {"log10_prefactor_per_second_at_250_C": 20.2, "log10_rate_constant_per_second": {"r²SCAN+rVV10": [5.7, 8.5, 10.3], "rev-vdW-DF2": [6.5, 9.1, 10.9], "optB88-vdW": [3.9, 7.0, 9.1], "HSE06-D3(BJ)": [5.9, 8.6, 10.4], "ωB97M-V": [6.7, 9.3, 11.0], "spread": [2.8, 2.3, 1.9]}}}, "fastest_reaction_by_r²SCAN+rVV10_at_250_C": {"equation": "O–H* + SiMe₂(NMe₂)₂ → O–SiMe₂(NMe₂)* + HNMe₂", "sort": "exchange of its NMe₂ with the face's O–H", "lengths_at_its_top_Å": {"O–H, parting": 1.95, "H–N, forming": 1.02, "Si–O, forming": 2.2}, "barrier_eV": {"r²SCAN+rVV10": 0.5, "rev-vdW-DF2": 0.55, "optB88-vdW": 0.45, "HSE06-D3(BJ)": 0.6, "ωB97M-V": 0.35, "spread": "0.25 eV (50%)"}, "top_eV": {"r²SCAN+rVV10": -0.8, "rev-vdW-DF2": -0.68, "optB88-vdW": -0.99, "HSE06-D3(BJ)": -0.69, "ωB97M-V": -0.86, "spread": "0.31 eV (39%)"}, "desorption_barrier_of_the_by_product_eV": {"r²SCAN+rVV10": 0.41, "rev-vdW-DF2": 0.37, "optB88-vdW": 0.54, "HSE06-D3(BJ)": 0.41, "ωB97M-V": 0.45, "spread": "0.17 eV (41%)"}, "vibrations": "calculated", "log10_prefactor_per_second_at_250_C": 11.3}, "log10_rate_of_the_fastest_reaction_per_site_per_second": {"r²SCAN+rVV10": [3.6, 2.3, 1.4], "rev-vdW-DF2": [2.3, 1.2, 0.4], "optB88-vdW": [4.6, 4.1, 2.9], "HSE06-D3(BJ)": [2.3, 1.2, 0.4], "ωB97M-V": [4.4, 2.9, 1.8], "spread": [2.3, 2.9, 2.5]}}}, "inhibitor_layers": {"W(110)": {"form": "a layer of SiC₄H₁₂N and C₂H₆N from SiMe₂(NMe₂)₂, held by Si–W and N–W bonds (SiMe₂(NMe₂)₂ → SiC₄H₁₂N* + C₂H₆N*)", "molecules_in_the_cell": 2, "molecules_per_nm2": 1.3, "height_Å": 4.6, "bonds_to_the_face_of_its_largest_fragment": {"Si–W": {"for_each_molecule": 2.0, "mean_Å": 2.73}, "N–W": {"for_each_molecule": 1.0, "mean_Å": 2.28}}, "share_of_the_face_hidden_from_above": 0.83, "widest_opening_from_above_Å": 2.0, "widest_opening_with_one_missing_Å": 6.2, "energy_of_adding_the_first_eV": {"r²SCAN+rVV10": -3.34, "rev-vdW-DF2": -3.0, "optB88-vdW": -2.93, "spread": "0.41 eV (12%)"}, "loss_by_heat": {"equation": "C₄H₁₂NSi* → CH₃* + C₃H₉NSi*", "doubts": ["Only the scission of one of each molecule's Si–C bonds was searched. Its other bonds may part far sooner.", "Some of these results are doubtful; see the notes after them."], "top_eV": {"r²SCAN+rVV10": 0.74, "rev-vdW-DF2": 0.73, "optB88-vdW": 0.76, "spread": "0.03 eV (4%)"}, "reaction_energy_eV": {"r²SCAN+rVV10": 0.48, "rev-vdW-DF2": 0.46, "optB88-vdW": 0.49, "spread": "0.03 eV (6%)"}, "vibrations": "calculated and estimated", "log10_rate_of_crossing_its_top_per_molecule_per_second": {"r²SCAN+rVV10": [4.2, 5.9, 7.0], "rev-vdW-DF2": [4.4, 6.0, 7.1], "optB88-vdW": [4.0, 5.7, 6.9], "spread": [0.4, 0.3, 0.2]}, "notes_on_the_results": {"doubts": ["By r²SCAN+rVV10 at 250 °C its product mostly falls back, so its rate of crossing is an upper limit on its decomposing by this path.", "In C₄H₁₂NSi* → CH₃* + C₃H₉NSi* nothing was followed to the gas. Its products lie where the path ended, which may be far above their lowest places. So the molecule may decompose nearly as fast as it crosses that top."]}}, "loss_by_H₂O": {"equation": "C₄H₁₂NSi* + H₂O → C₄H₁₃NOSi + H*", "doubts": ["Some of these results are doubtful; see the notes after them."], "top_eV": {"r²SCAN+rVV10": -0.08, "rev-vdW-DF2": 0.04, "optB88-vdW": 0.07, "spread": "0.15 eV"}, "reaction_energy_with_the_by_product_in_the_gas_eV": {"r²SCAN+rVV10": 0.48, "rev-vdW-DF2": 0.45, "optB88-vdW": 0.45, "spread": "0.03 eV (6%)"}, "vibrations": "calculated", "log10_rate_per_molecule_per_second": {"r²SCAN+rVV10": [-5.7, -0.9, 2.3], "rev-vdW-DF2": [-2.1, 1.9, 2.4], "optB88-vdW": [-2.4, 1.7, 2.1], "spread": [3.6, 2.8, 0.3]}, "notes_on_the_results": {"doubts": ["Its path passes through a minimum at -1.71 eV in r²SCAN+rVV10, and its rate includes the wait there, with another state's vibrations standing in for that minimum's.", "The layer is crowded, in that its weakest molecule gains 0.4 eV less than a lone one in r²SCAN+rVV10. Any one molecule's loss can relieve that, so a fast loss may only thin the layer."]}}}, "SiO₂": {"form": "a layer of SiC₄H₁₂N from SiMe₂(NMe₂)₂, held by Si–O bonds, in place of some of the face's H (SiMe₂(NMe₂)₂ + H* → SiC₄H₁₂N* + C₂H₇N)", "molecules_in_the_cell": 3, "molecules_per_nm2": 2.1, "height_Å": 3.8, "bonds_to_the_face": {"Si–O": {"for_each_molecule": 1.0, "mean_Å": 1.68}}, "share_of_the_face_hidden_from_above": 0.74, "widest_opening_from_above_Å": 4.0, "widest_opening_with_one_missing_Å": 6.1, "face's_protons_left_in_the_cell": {"O–H": 3}, "energy_of_adding_the_first_eV": {"r²SCAN+rVV10": -1.47, "rev-vdW-DF2": -1.4, "optB88-vdW": -1.56, "HSE06-D3(BJ)": -1.49, "ωB97M-V": -1.41, "spread": "0.16 eV (11%)"}, "loss_by_heat": {"equation": "C₄H₁₂NOSi* + H* → C₄H₁₃NOSi", "doubts": ["Some of these results are doubtful; see the notes after them."], "top_eV": {"r²SCAN+rVV10": 2.06, "rev-vdW-DF2": 1.89, "optB88-vdW": 1.96, "HSE06-D3(BJ)": 2.03, "ωB97M-V": 2.03, "spread": "0.17 eV (8%)"}, "reaction_energy_with_the_by_product_in_the_gas_eV": {"r²SCAN+rVV10": 2.52, "rev-vdW-DF2": 2.26, "optB88-vdW": 2.59, "HSE06-D3(BJ)": 2.54, "ωB97M-V": 2.56, "spread": "0.33 eV (13%)"}, "vibrations": "calculated", "log10_rate_per_molecule_per_second": {"r²SCAN+rVV10": [-11.2, -6.6, -3.4], "rev-vdW-DF2": [-9.2, -4.9, -2.0], "optB88-vdW": [-10.5, -5.7, -2.6], "HSE06-D3(BJ)": [-10.9, -6.3, -3.2], "ωB97M-V": [-10.9, -6.3, -3.2], "spread": [2.0, 1.7, 1.4]}, "notes_on_the_results": {"doubts": ["Another proposed path, which might be lower, came to nothing in DFT.", "A path with a saddle 0.22 eV lower was passed over, for its poorer product or its other stages.", "The layer is crowded, in that its weakest molecule gains 0.5 eV less than a lone one in r²SCAN+rVV10. Any one molecule's loss can relieve that, so a fast loss may only thin the layer."]}}, "loss_by_H₂O": {"equation": "C₄H₁₂NSi* + H₂O → C₄H₁₃NOSi + H*", "doubts": ["Some of these results are doubtful; see the notes after them."], "top_eV": {"r²SCAN+rVV10": 0.93, "rev-vdW-DF2": 0.92, "optB88-vdW": 0.92, "HSE06-D3(BJ)": 1.05, "ωB97M-V": 1.04, "spread": "0.13 eV (14%)"}, "reaction_energy_with_the_by_product_in_the_gas_eV": {"r²SCAN+rVV10": 0.35, "rev-vdW-DF2": 0.25, "optB88-vdW": 0.52, "HSE06-D3(BJ)": 0.47, "ωB97M-V": 0.52, "spread": "0.27 eV (77%)"}, "vibrations": "calculated", "log10_rate_per_molecule_per_second": {"r²SCAN+rVV10": [-10.5, -8.3, -6.8], "rev-vdW-DF2": [-10.3, -8.2, -6.7], "optB88-vdW": [-10.3, -8.2, -6.7], "HSE06-D3(BJ)": [-11.8, -9.4, -7.7], "ωB97M-V": [-11.7, -9.3, -7.7], "spread": [1.5, 1.2, 1.0]}, "notes_on_the_results": {"doubts": ["The layer is crowded, in that its weakest molecule gains 0.5 eV less than a lone one in r²SCAN+rVV10. Any one molecule's loss can relieve that, so a fast loss may only thin the layer."]}}}}, "precursor_on_a_full_layer": {"W(110)": {"note": "These take the layer as given, though r²SCAN+rVV10 doesn't show it to stay at 150 or 250 or 350 °C.", "whole_molecule": {"held_by": "no bond or hydrogen bond, going by distances", "shortest_distances_Å": {"its H to an inhibitor's H": 2.01}, "height_of_its_Hf_above_the_undisturbed_layer's_highest_heavy_atom_Å": 3.2, "bader_charge_of_the_bound_molecule_e": -0.01, "binding_energy_eV": {"r²SCAN+rVV10": -0.79, "rev-vdW-DF2": -0.67, "optB88-vdW": -0.97, "spread": "0.30 eV (38%)"}, "vibrations": "estimated", "desorption": {"log10_prefactor_per_second_at_250_C": 18.8, "log10_rate_constant_per_second": {"r²SCAN+rVV10": [10.6, 12.2, "at once"], "rev-vdW-DF2": [12.1, "at once", "at once"], "optB88-vdW": [8.6, 10.5, 11.8], "spread": [3.5, null, null]}}}, "fastest_reaction_by_r²SCAN+rVV10_at_250_C": {"equation": "Hf(MeCp)₂Me(OMe) → C₁₄H₁₉HfO* + H*, by C–H scission", "doubts": ["Some of these results are doubtful; see the notes after them."], "sort": "scission of one of its C–H bonds", "lengths_at_its_top_Å": {"C–H, parting": 1.61}, "barrier_eV": {"r²SCAN+rVV10": 1.32, "rev-vdW-DF2": 1.35, "optB88-vdW": 1.43, "spread": "0.11 eV (8%)"}, "reaction_energy_eV": {"r²SCAN+rVV10": -0.57, "rev-vdW-DF2": -0.23, "optB88-vdW": -0.44, "spread": "0.34 eV (60%)"}, "vibrations": "estimated", "log10_prefactor_per_second_at_250_C": 10.6, "notes_on_the_results": {"doubts": ["By r²SCAN+rVV10 at 250 °C its H could return within a second, so its rate holds only if that H is carried off.", "The search moved inhibitors by up to 2.6 Å across the face, and the energies include that. No barrier to those moves was calculated, so the layer may block more than this shows."]}}, "log10_rate_of_the_fastest_reaction_per_site_per_second": {"r²SCAN+rVV10": [-9.2, -8.3, -7.6], "rev-vdW-DF2": [-10.9, -9.7, -8.8], "optB88-vdW": [-8.5, -7.7, -7.1], "spread": [2.4, 2.0, 1.7]}, "other_reactions": [{"equation": "Hf(MeCp)₂Me(OMe) → Hf(MeCp)₂(OMe)* + Me*", "doubts": ["Some of these results are doubtful; see the notes after them."], "r²SCAN+rVV10": {"reaction_energy_eV": 0.58}, "notes_on_the_results": {"doubts": ["At 250 °C its product mostly falls back.", "Its saddle wasn't followed down to the reactants and the products.", "Its product has a HfC₁₃H₁₇O with no bond to the face or the layer. Whether that would stay wasn't calculated.", "The search moved inhibitors by up to 2.5 Å across the face, and the energies include that. No barrier to those moves was calculated, so the layer may block more than this shows."]}}]}, "SiO₂": {"cell": "1.45 nm², with 152 atoms in the slab and its layer, 1×1 k-points and a cutoff of 540 eV", "whole_molecule": {"held_by": "no bond or hydrogen bond, going by distances", "shortest_distances_Å": {"its H to the face's O": 2.36}, "height_of_its_Hf_above_the_undisturbed_layer's_highest_heavy_atom_Å": 1.5, "bader_charge_of_the_bound_molecule_e": 0.01, "binding_energy_eV": {"r²SCAN+rVV10": -0.91, "rev-vdW-DF2": -0.88, "optB88-vdW": -1.28, "HSE06-D3(BJ)": -1.01, "ωB97M-V": -1.06, "spread": "0.40 eV (44%)"}, "vibrations": "estimated", "desorption": {"log10_prefactor_per_second_at_250_C": 18.8, "log10_rate_constant_per_second": {"r²SCAN+rVV10": [9.2, 11.0, 12.3], "rev-vdW-DF2": [9.6, 11.4, 12.6], "optB88-vdW": [4.8, 7.5, 9.3], "HSE06-D3(BJ)": [8.0, 10.1, 11.5], "ωB97M-V": [7.5, 9.7, 11.1], "spread": [4.8, 3.9, 3.3]}}}, "fastest_reaction_by_r²SCAN+rVV10_at_250_C": {"equation": "O–H* + Hf(MeCp)₂Me(OMe) → O–Hf(MeCp)₂(OMe)* + CH₄", "sort": "exchange of its Me with the face's O–H", "lengths_at_its_top_Å": {"O–H, parting": 1.39, "Hf–C, parting": 2.46, "H–C, forming": 1.27, "Hf–O, forming": 3.88}, "barrier_eV": {"r²SCAN+rVV10": 1.52, "rev-vdW-DF2": 1.54, "optB88-vdW": 1.55, "HSE06-D3(BJ)": 1.64, "ωB97M-V": 1.61, "spread": "0.12 eV (8%)"}, "desorption_barrier_of_the_by_product_eV": "The products lie under 0.1 eV higher apart than where the path ended, which may be a strained state.", "vibrations": "calculated and estimated", "log10_prefactor_per_second_at_250_C": 12.8}, "log10_rate_of_the_fastest_reaction_per_site_per_second": {"r²SCAN+rVV10": [-9.8, -8.4, -7.4], "rev-vdW-DF2": [-10.5, -8.9, -7.8], "optB88-vdW": [-6.0, -5.2, -4.7], "HSE06-D3(BJ)": [-10.1, -8.6, -7.6], "ωB97M-V": [-9.0, -8.0, -7.0], "spread": [4.5, 3.7, 3.1]}, "other_reactions": [{"equation": "O–H* + Hf(MeCp)₂Me(OMe) → O–Hf(MeCp)₂Me* + MeOH"}, {"equation": "O–[C₄H₁₂NSi]* + Hf(MeCp)₂Me(OMe) → O–Hf(MeCp)₂(OMe)* + [C₄H₁₂NSi]Me, where the inhibitor's group is in square brackets", "doubts": ["Its way in between the inhibitors wasn't followed all the way from the gas, and may have a higher point.", "Some of these results are doubtful; see the notes after them."], "notes_on_the_results": {"doubts": ["Its saddle wasn't followed down to the reactants and the products."]}}]}}, "precursor_on_a_layer_with_one_molecule_missing": {"W(110)": {"note": "These take the layer as given, though r²SCAN+rVV10 doesn't show it to stay at 150 or 250 or 350 °C.", "whole_molecule": {"held_by": "bonding of its Hf to the face's W, bonding of its O to the face's W, bonding of its C to the face's W and bonding of its H to the face's W", "shortest_distances_Å": {"its C to the face's W": 2.28, "its O to the face's W": 2.13, "its Hf to the face's W": 2.85}, "height_of_its_Hf_above_the_undisturbed_layer's_highest_heavy_atom_Å": -0.9, "bader_charge_of_the_bound_molecule_e": -1.08, "binding_energy_eV": {"r²SCAN+rVV10": -1.98, "rev-vdW-DF2": -1.49, "optB88-vdW": -1.45, "spread": "0.53 eV (27%)"}, "vibrations": "estimated", "desorption": {"log10_prefactor_per_second_at_250_C": 21.5, "log10_rate_constant_per_second": {"r²SCAN+rVV10": [-2.0, 2.5, 5.5], "rev-vdW-DF2": [3.8, 7.2, 9.5], "optB88-vdW": [4.2, 7.5, 9.8], "spread": [6.2, 5.0, 4.3]}}}, "reactions": "No further reaction was searched, since in the learned potential the precursor reacts freely with the face itself. The products of scission of its Hf–Me bond didn't keep their bonds as DFT relaxed them."}, "SiO₂": {"cell": "1.45 nm², with 135 atoms in the slab and its layer, 1×1 k-points and a cutoff of 540 eV", "whole_molecule": {"held_by": "no bond or hydrogen bond, going by distances", "shortest_distances_Å": {"its H to the face's O": 2.42}, "height_of_its_Hf_above_the_undisturbed_layer's_highest_heavy_atom_Å": 0.6, "bader_charge_of_the_bound_molecule_e": 0.01, "binding_energy_eV": {"r²SCAN+rVV10": -0.93, "rev-vdW-DF2": -0.86, "optB88-vdW": -1.25, "HSE06-D3(BJ)": -1.03, "ωB97M-V": -1.05, "spread": "0.39 eV (42%)"}, "vibrations": "estimated", "desorption": {"log10_prefactor_per_second_at_250_C": 18.8, "log10_rate_constant_per_second": {"r²SCAN+rVV10": [9.0, 10.9, 12.1], "rev-vdW-DF2": [9.9, 11.6, 12.7], "optB88-vdW": [5.2, 7.8, 9.6], "HSE06-D3(BJ)": [7.8, 10.0, 11.3], "ωB97M-V": [7.6, 9.7, 11.2], "spread": [4.7, 3.8, 3.1]}}}, "fastest_reaction_by_r²SCAN+rVV10_at_250_C": {"equation": "O–H* + Hf(MeCp)₂Me(OMe) → O–Hf(MeCp)₂Me* + MeOH", "sort": "exchange of its OMe with the face's O–H", "lengths_at_its_top_Å": {"O–H, parting": 1.23, "H–O, forming": 1.15, "Hf–O, forming": 2.62}, "barrier_eV": {"r²SCAN+rVV10": 0.75, "rev-vdW-DF2": 0.85, "optB88-vdW": 0.81, "HSE06-D3(BJ)": 0.77, "ωB97M-V": 0.68, "spread": "0.17 eV (23%)"}, "top_eV": {"r²SCAN+rVV10": -0.18, "rev-vdW-DF2": 0.0, "optB88-vdW": -0.44, "HSE06-D3(BJ)": -0.26, "ωB97M-V": -0.37, "spread": "0.44 eV (244%)"}, "reaction_energy_with_the_by_product_in_the_gas_eV": {"r²SCAN+rVV10": -0.33, "rev-vdW-DF2": -0.2, "optB88-vdW": -0.57, "HSE06-D3(BJ)": -0.55, "ωB97M-V": -0.62, "spread": "0.42 eV (127%)"}, "vibrations": "calculated and estimated", "log10_prefactor_per_second_at_250_C": 11.2, "notes_on_the_results": {"doubts": ["The search met a form of the layer that lies 0.30 eV below the one that it was given, and its energies count from that."]}}, "log10_rate_of_the_fastest_reaction_per_site_per_second": {"r²SCAN+rVV10": [-2.2, -2.5, -2.7], "rev-vdW-DF2": [-4.3, -4.2, -4.1], "optB88-vdW": [0.9, 0.0, -0.6], "HSE06-D3(BJ)": [-1.2, -1.7, -2.1], "ωB97M-V": [0.1, -0.7, -1.2], "spread": [5.2, 4.2, 3.5]}, "other_reactions": [{"equation": "O–H* + Hf(MeCp)₂Me(OMe) → O–Hf(MeCp)₂(OMe)* + CH₄", "r²SCAN+rVV10": {"top_eV": 0.17, "reaction_energy_with_the_by_product_in_the_gas_eV": -2.1}, "notes_on_the_results": {"doubts": ["The search met a form of the layer that lies 0.30 eV below the one that it was given, and its energies count from that."]}}], "notes_on_the_results": {"doubts": ["The search met a form of the layer that lies 0.30 eV below the one that it was given, and its energies count from that."]}}}, "comparison": {"about": "These are calculated steps on ideal slabs, and no forecast of whether or where a film grows, even where the methods agree. A rule that we built on such steps called 22 of 50 published cases of selective deposition rightly (44%), where always saying “no selectivity” gets 25. What follows comes from the same states as the rates above. The precursor's uptake is how often an empty site gains it for at least a second. Where the bound molecule stays that long, every collision is assumed to count, less any that a calculated saddle before that state turns back. Otherwise it's the collisions times the chance of its likeliest reaction that leaves its central atom there. It has a range where a product can fall back or carry that atom off, or where the whole molecule, if it ignored its neighbours, would fill most sites but leaves within a second, as the further step that uses that state up takes a second or no time. Where r²SCAN+rVV10 has a by-product leave within that second, its calculated exit is the further step, and gives no range. By our own criterion the inhibitor stays where a lone molecule takes the layer's form within 100 s at 100 Pa, and then can't return to the gas within a second. A form that loses an H to a metal, or an acidic one to a bare metallic nitride's N or a metal's adsorbed O (whose hop to the metal is assumed), stays instead unless it's over 0.2 eV uphill in free energy, with that H adsorbed or gone as H₂ at 0.1 Pa, and always where we lack the H's energy. The layer is then taken to be complete, unless heat removes one of its molecules, or takes one over the top of a scission on a metal (other than a β hydrogen's), within a second, which may only thin it, and the precursor then has no rate. Nor has it where a form that wouldn't last crosses such a top, or loses one of two fragments other than H, sooner than it returns to the gas. Otherwise, where no form stays the surface is taken to be clean, though a few molecules may still break there, and where only another form does, whose layer wasn't calculated, the precursor has no rate. A layer is full by our own cut-off on what a further molecule gains, and a missing molecule's site is as it was before the inhibitor came. Further bonds, cross-links and reactions of a molecule's leftover ligands are left out, and only a few sorts of loss were searched. A form that has given off a by-product is assumed not to return, though on a hydroxylated oxide it might, by taking a neighbouring OH's proton.", "the_inhibitor's_fate": {"W(110)": {"note": "These leave out a possible way of decomposing, which wasn't searched.", "r²SCAN+rVV10": ["thins or decomposes", "thins or decomposes", "thins or decomposes"], "rev-vdW-DF2": ["thins or decomposes", "thins or decomposes", "thins or decomposes"], "optB88-vdW": ["thins or decomposes", "thins or decomposes", "thins or decomposes"]}, "SiO₂": {"r²SCAN+rVV10": ["stays", "stays", "stays"], "rev-vdW-DF2": ["stays", "stays", "stays"], "optB88-vdW": ["stays", "stays", "stays"], "HSE06-D3(BJ)": ["stays", "stays", "stays"], "ωB97M-V": ["stays", "stays", "stays"]}}, "log10_of_the_precursor's_uptake_on_W(110)_over_that_on_SiO₂": {"without the inhibitor": {"r²SCAN+rVV10": [0.1, 0.8, 1.8], "rev-vdW-DF2": [0.1, 0.9, 1.9], "optB88-vdW": [0.0, 0.0, 0.1], "spread": [0.1, 0.9, 1.8]}}, "at_250_C": {"the inhibitor": "By r²SCAN+rVV10, on W(110) the inhibitor thins or decomposes, and on SiO₂ it stays. On W(110) heat breaks up a better-held molecule of the layer in very roughly 10^-6 s (C₄H₁₂NSi* → CH₃* + C₃H₉NSi*, +0.5 eV), though its fragments may rejoin. What that leaves can differ from the calculated gap. On W(110) H₂O removes a better-held molecule of the layer in about 10^1 s (C₄H₁₂NSi* + H₂O → C₄H₁₃NOSi + H*, +0.5 eV), which may only thin it, as it's crowded. What that leaves can differ from the calculated gap. On SiO₂ one more molecule would still lower the free energy, by up to 0.5 eV, so a real layer may be denser, and may block better. On SiO₂ each of its molecules keeps a reactive group on its Si, whose further reactions are left out.", "without the inhibitor": "By r²SCAN+rVV10, on W(110) the precursor binds by 3.1 eV and stays, and is assumed to be taken up at every collision, which is an upper limit, as any barrier on its way in is left out. On W(110) its bound state already has a bond far longer than in the gas, and so is partly reacted. On SiO₂ the precursor is taken up by reacting (O–H* + Hf(MeCp)₂Me(OMe) → O–Hf(MeCp)₂(OMe)* + CH₄), at about 10^3 s⁻¹. Its calculated uptake is within tenfold on the two by all 3 methods. It's over 1 s⁻¹ on both by all 3 methods."}}, "run_times": {"about": "Measured hours of all the calculations that this pair draws on, most of which other records share. A card is a GPU.", "programs": ["dft", "dft", "PET-MAD-S 1.6.0", "simple-dftd3 1.7"], "r²SCAN+rVV10": {"core_hours": 1870.62, "card_hours": 0.62}, "rev-vdW-DF2": {"core_hours": 171.85}, "optB88-vdW": {"core_hours": 183.59}, "HSE06-D3(BJ)": {"core_hours": 19.73, "card_hours": 0.2}, "ωB97M-V": {"core_hours": 30.8, "card_hours": 0.44}, "searches, and other runs": {"core_hours": 704.4, "card_hours": 0.28}}}